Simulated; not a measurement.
{"step": "HCHO* → CH2* + O*", "face": "Co(0001)", "about": "Part of a network of reactions for the thermal atomic layer deposition of Co on itself. The slab was cut from the crystal at rev-vdW-DF2's lattice (a = 2.478, c = 4.003 Å), and is 6.0 Å thick, with its lowest 50% of atoms held. It's a magnet in rev-vdW-DF2, with up to 1.7 μB on an atom, and the learned potentials that proposed its structures take no spin. In rev-vdW-DF2's tests of this slab with Cl, CO and an adatom, a finer k-mesh than the energies' moved an energy of adsorption by up to 0.02 eV (1.2%), a wider cell (where the site was the same) by 0.01 eV (0.7%), and more held layers by 0.02 eV (0.9%), where the percentages are of those energies' mean size. r²SCAN+rVV10 makes the clean slab a stronger magnet than rev-vdW-DF2 does (1.80 μB an atom against 1.67), and can stand apart on it: counted from CH₄ and H₂, it puts a C atom 0.67 eV higher, against at most 0.13 on the pure metals without spin.", "method": "Plane-wave PAW DFT in our DFT code. rev-vdW-DF2 made the structures and vibrations, from starts that learned potentials proposed, and r²SCAN+rVV10, optB88-vdW and RPBE are single points on those structures. optB88-vdW is close kin to rev-vdW-DF2, so their agreement shows little, and RPBE has no dispersion, so it binds large fragments too weakly. A star marks what is adsorbed. Each fragment is alone in its cell on a clean face, where a film that grows is crowded and rough. Energies are electronic, with no zero-point energy unless they say so. The slab is Co64, with its lowest 32 atoms held, in a cell of 0.85 nm² by 22.5 Å, with a dipole correction. Its k-mesh is 2×2 shifted for structures and 3×3 shifted for energies, which are extrapolated from a Gaussian smearing of 0.2 eV. Each energy had a search for lower electronic states. rev-vdW-DF2's also tested for a magnet, and the other methods have spin only where it found one. Wavenumbers are with the slab held still, so by the reduced mass the stretch of a bond to one of its atoms is too low, by up to about half where that atom is much the lighter. Reactants and products are each at their lowest found, and apart, from runs that aren't among those timed here. Free molecules and solids were relaxed in rev-vdW-DF2 too, in cells and meshes of their own, and each method has one cutoff for them and the slab. Atoms count as bonded within 1.22 times the sum of their covalent radii plus 0.1 Å, and hollows of different stacking aren't told apart.", "search": "The learned potential PET-MAD began 18 scans and 40 guesses with the bonds half made, and refined the lowest, which it also tried at 24 other places. Another learned potential climbed from 32 copies of the lowest tops. DFT tried 3 of the lowest paths, and a lower one may exist. Moves between sites and conformers are taken to be faster than the step. One calculator jumped between all these structures, which is the likely cause of any warning on its trajectory's energy.", "known_errors": ["Against 15 barriers of small molecules on Ru, Rh, Ir and NiAl, derived from measurements (three are those of functionals that match molecular beams, one of them RPBE), the mean absolute error was 0.41 eV (46% of the mean size) in rev-vdW-DF2, 0.50 (55%) in r²SCAN+rVV10, 0.35 (39%) in optB88-vdW and 0.16 (18%) in RPBE. On average rev-vdW-DF2 put the 7 from the gas 0.56 eV (77%) too low, the 5 splittings on the surface 0.29 eV (31%) too low and the 3 recombinations 0.28 eV (22%) too high. In rev-vdW-DF2, 29 differences between them of over 0.2 eV (0.87 on average) were 58% off, and 86% had the right sign. So rev-vdW-DF2 missed our pass mark (0.2 eV and 25%, with differences under 50% off and 85% right in sign). RPBE met it. Trends between faces are barely tested. No measured case had a halogen, a precursor or a large ligand, or was on Mo or a silicide.", "A random 162 steps were searched again on PET-MAD alone, about three times as hard and from another seed. In rev-vdW-DF2 its top was over 0.1 eV lower (about 14% of a typical barrier) in 24, and that much higher in 11. Only 10 of the lower ones were converged saddles that lead to the products, and those were at most 0.5 eV lower.", "As a test of the program alone, VASP made r²SCAN+rVV10 single points on the same structures for 1099 steps of smaller fragments without spin. Its barriers differed from our DFT code's by a mean 0.004 eV (0.6% of their mean size), and by at most 0.03."], "outcome": "The top is a saddle that was converged on DFT's forces, with a negative curvature along its mode. DFT relaxations from its two sides gave the structures before and after it. Those could stop at 0.05 eV/Å, so either may be a shelf and no true minimum.", "top_above_the_reactants_eV": {"rev-vdW-DF2": 0.66, "r²SCAN+rVV10": 0.71, "optB88-vdW": 0.66, "RPBE": 0.75, "range": "0.09 eV, 13% of their mean size (0.05 eV without RPBE)"}, "top_above_the_free_molecule_eV": {"rev-vdW-DF2": -0.45, "r²SCAN+rVV10": -0.63, "optB88-vdW": -0.37, "RPBE": 0.5, "range": "1.13 eV, 232% of their mean size (0.26 eV without RPBE)", "signs": "differ, but only by RPBE's"}, "reaction_energy_eV": {"rev-vdW-DF2": -0.72, "r²SCAN+rVV10": -0.55, "optB88-vdW": -0.73, "RPBE": -0.59, "range": "0.18 eV, 28% of their mean size (0.18 eV without RPBE)", "signs": "agree"}, "rates": {"about": "By transition-state theory, at kT/h over the highest in free energy of the top and the two sides, with no tunnelling, diffusion or count of equivalent paths. Where two fragments meet, a constant is per site, and is to be multiplied by both coverages. The adsorbate's atoms vibrate harmonically on a rigid slab, with imaginary modes and those under 50 cm⁻¹ raised to that, which understates the entropy of what is loosely bound.", "°C": [200, 300, 400], "forward": {"rev-vdW-DF2_zero_point_change_to_the_top_eV": -0.06, "rev-vdW-DF2_prefactor_over_the_top_at_300_°C_per_s": "6.3e+12", "log10_rate_constant_per_s": {"rev-vdW-DF2": [6.4, 7.6, 8.4], "r²SCAN+rVV10": [5.8, 7.1, 8.0], "optB88-vdW": [6.4, 7.6, 8.4], "RPBE": [5.4, 6.7, 7.7], "range": [1.0, 0.9, 0.7], "range_without_RPBE": [0.6, 0.5, 0.4]}}, "backward": {"rev-vdW-DF2_zero_point_change_to_the_top_eV": 0.02, "rev-vdW-DF2_prefactor_over_the_top_at_300_°C_per_s": "9.3e+12", "log10_rate_constant_per_s": {"rev-vdW-DF2": [-1.9, 0.7, 2.5], "r²SCAN+rVV10": [-0.7, 1.7, 3.4], "optB88-vdW": [-2.0, 0.6, 2.5], "RPBE": [-1.5, 1.0, 2.8], "range": [1.3, 1.1, 0.9], "range_without_RPBE": [1.3, 1.1, 0.9]}}, "from_the_gas": {"about": "Of an ideal gas that is trapped at every collision, and then either leaves or takes this step, on 15 sites a nm².", "collisions_per_site_and_s_at_10_Pa": [15000.0, 13000.0, 12000.0], "log10_chance_per_collision": {"rev-vdW-DF2": [-0.1, -0.4, -0.7], "r²SCAN+rVV10": [0.0, 0.0, -0.1], "optB88-vdW": [-0.4, -0.9, -1.3], "RPBE": [-9.5, -8.5, -7.7], "range": [9.5, 8.5, 7.6], "range_without_RPBE": [0.4, 0.9, 1.2]}}}, "in_rev-vdW-DF2": {"apart": {"HCHO*": "C to 2 Co; H to 1 Co; O to 2 Co", "CH2*": "C to 3 Co; H to 1 Co", "O*": "O to 3 Co"}, "along_the_path": {"before": {"eV_against_the_top_on_the_structures_mesh": -0.64, "parting_C1–O4_Å": 1.36, "bonded": "C to 2 Co; H to 1 Co; O to 2 Co"}, "top": {"eV_against_the_top_on_the_structures_mesh": 0.0, "parting_C1–O4_Å": 1.81, "bonded": "C to 3 Co; O to 3 Co"}, "after": {"eV_against_the_top_on_the_structures_mesh": -1.1, "parting_C1–O4_Å": 2.78, "bonded": "C to 3 Co; H to 1 Co; O to 3 Co"}}, "at_the_top": {"bonds_to_the_slab_Å": {"C1–Co(s)": [1.95, 2.0, 2.35], "O4–Co(s)": [1.91, 1.92, 2.14]}, "own_bonds_Å": {"C1–H2": 1.1, "C1–H3": 1.14}, "bader_charge_e": -0.97, "bader_charges_e": {"C1": -0.26, "H2": 0.1, "H3": 0.05, "O4": -0.85}, "work_function_eV": {"clean": 5.21, "with_it": 4.92}, "d_band_centre_of_the_bonded_atoms_when_clean_eV": -1.39, "moment_of_the_cell_μB": {"clean": 106.89, "with_it": 106.02}, "largest_move_of_a_slab_atom_Å": 0.1, "wavenumbers_cm-1": "532i 167 259 305 445 465 572 767 928 1337 2569 3025", "structure_Å": "C1 0.00 0.00 1.51; H2 0.64 -0.14 2.39; H3 -0.91 0.59 1.85; O4 -0.87 -1.59 1.39; Co(s) 1.56 0.97 0.06; Co(s) 0.40 -1.18 0.02; Co(s) -0.90 1.02 0.04; Co(s) -2.19 -1.18 0.06; Co(s) -0.89 -3.29 0.10"}}, "notes": ["No barrier was sought between the gas and its adsorbed state."], "run_times": ["a search for a fragment's poses with the learned potential PET-MAD (68 atoms): 85 s on 16 vCPUs (AMD EPYC).", "a search for a step's saddles with the learned potential PET-MAD (68 atoms): 731 s on 16 vCPUs (Intel Xeon).", "rev-vdW-DF2 search for a saddle and its ends in our DFT code, with the learned potential PET-MAD choosing the steps, 2 runs (68 atoms): 823 to 1,285 s each on 16 vCPUs (AMD EPYC, Intel Xeon).", "rev-vdW-DF2 relaxation of a slab in our DFT code (64 atoms): 82 s on 16 vCPUs (Intel Xeon).", "rev-vdW-DF2 single point on a slab in our DFT code, with a search for lower electronic states, 3 runs (64 to 68 atoms): 138 to 294 s each on 16 vCPUs (AMD EPYC, Intel Xeon).", "r²SCAN+rVV10 single point on a slab in our DFT code, with a search for lower electronic states, 2 runs (64 to 68 atoms): 241 to 329 s each on 16 vCPUs (AMD EPYC).", "optB88-vdW single point on a slab in our DFT code, with a search for lower electronic states, 2 runs (64 to 68 atoms): 277 to 368 s each on 16 vCPUs (Intel Xeon).", "RPBE single point on a slab in our DFT code, with a search for lower electronic states, 2 runs (64 to 68 atoms): 124 to 148 s each on 16 vCPUs (AMD EPYC).", "searches for saddles and their ends with a learned potential, and not DFT (68 atoms): 5 s on one shared H100.", "rev-vdW-DF2 force constants of an adsorbate by finite differences in our DFT code (68 atoms): 458 s on 16 vCPUs (AMD EPYC)."]}